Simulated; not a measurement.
{"formula": "La3Ru2Ge7", "space_group": "Cmmm", "property": "Mössbauer parameters", "of": {"nucleus": "99Ru"}, "method": {"name": "r²SCAN", "program": "dft", "known_error": "In our tests its isomer shifts missed 11 measured ones by 0.06 mm/s on average, of a range of 1.9."}, "notes": ["The parameters are for atoms at rest. Velocities are for the γ ray of 89.4 keV. The coupling is eQVzz, for the excited level's tabulated quadrupole moment Q of +231 mb (Stone, IAEA, INDC(NDS)-0833, 2021).", "The isomer shift is against Ru metal, from the density at the nucleus by a straight line that is fitted to the measured shifts of 11 sites. Four of those are complex ions, which we calculated in salts of our own choice. We haven't compared this nucleus's calculated couplings with measured ones."], "values": {"sites": {"Ru": {"isomer_shift_mm_per_s": -0.32, "quadrupole_coupling_mm_per_s": -0.14, "Vzz_1e21_V_per_m2": -1.78, "asymmetry": 0.71, "Vzz_axis": "along b (towards a neighbouring Ge)"}}}, "structure": {"cell": {"a": 4.411, "b": 26.036, "c": 4.443}, "sites": [["La", "2a", 0, 0, 0], ["La", "4j", 0, 0.3162, 0.5], ["Ru", "4i", 0, 0.1266, 0], ["Ge", "2c", 0.5, 0, 0.5], ["Ge", "4i", 0, 0.2202, 0], ["Ge", "4i", 0, 0.4132, 0], ["Ge", "4j", 0, 0.0876, 0.5]], "relaxed_in": "r²SCAN", "starting_structure": "a calculated one from the Alexandria database"}, "ground_state": {"method": "r²SCAN", "program": "dft", "energy_above_hull_meV_per_atom": 59, "magnetic_order": "none"}, "notes_on_the_results": {"notes": ["By Löwdin's projections, Ru's d orbitals hold 7.47 electrons, and dxy + dx²−y² − (dxz + dyz)/2 − dz² is −0.10, with z along the axis of Vzz. These counts move charge from anions to cations, so they compare only between sites with like neighbours, and to about 0.03 electron. A positive imbalance makes Vzz more positive, but uneven p orbitals, which aren't counted, often outweigh it."]}, "run_times": {"this_property": ["r²SCAN single point with electric field gradients, 2 runs (12 atoms): 26 s (495 k-points) and 36 s (720 k-points) on 16 vCPUs (Intel Xeon).", "r²SCAN single point (12 atoms, 495 k-points): 12 s on 16 vCPUs (AMD EPYC).", "Together these used 20 vCPU-minutes."]}}